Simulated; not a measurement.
{"formula": "CsCoAcF6", "space_group": "Imma", "property": "magnetic ground state among collinear orders", "method": {"name": "r²SCAN+U (U = 2.3 eV on Co)", "program": "dft", "known_error": "On oxides and halides with a U in our tests, it told rightly whether a magnet has a net moment or is an antiferromagnet in 158 of 184, missed measured ordered moments by 0.3 μB on average, and gave an order to 10 of 11 that really have none."}, "notes": ["The moments are spins alone, and a site's is that within a sphere whose radius is about 0.4 of its atom's shortest bond.", "A label such as F3 counts that element's sites, in the structure's order.", "The values with spin–orbit coupling rest on a further run, with no atom moved and the spins started along c. All the others leave it out.", "In our tests on five chlorides and bromides, the gap in r²SCAN with a U was up to 1.5 eV too narrow. We have tested no fluoride, whose gap may be several eV too narrow."], "caution": "Some of these results are doubtful; see the notes after them.", "structure": {"cell": {"a": 7.639, "b": 8.313, "c": 10.417}, "sites": [["Cs", "4e", 0, 0.25, 0.5833], ["Co", "4c", 0.25, 0.25, 0.25], ["Ac", "4a", 0, 0, 0], ["F", "4e", 0, 0.25, 0.1634], ["F", "4e", 0, 0.25, 0.8761], ["F", "16j", 0.226, 0.0734, 0.3824]], "relaxed_in": "r²SCAN+U (U = 2.3 eV on Co)", "starting_structure": "a calculated one from the Alexandria database"}, "values": {"magnetic_order": "antiferromagnetic", "kind_of_order_is_decided_in_this_method": true, "net_moment_μB_per_formula_unit": 0.0, "site_moments_μB": {"Co": [2.63, -2.63], "F3": [0.03, -0.03]}, "with_spin_orbit": {"sizes_of_spin_moments_μB": {"Co": 2.63}}, "without_it_on_the_same_k_points": {"sizes_of_spin_moments_μB": {"Co": 2.63}}, "list_of_orders": [{"order": "the ground state's order (spins opposed in all of the Co–Co pairs at 3.82 Å and all at 6.66 Å)", "energy_meV_per_magnetic_atom": -4.7}, {"order": "spins opposed in all of the Co–Co pairs at 3.82 Å and half at 6.66 Å", "energy_meV_per_magnetic_atom": -4.4}, {"order": "spins opposed in all of the Co–Co pairs at 3.82 Å and none at 6.66 Å", "energy_meV_per_magnetic_atom": -4.4}, {"order": "spins opposed in half of the Co–Co pairs at 3.82 Å and half at 6.66 Å", "energy_meV_per_magnetic_atom": -2.4}, {"order": "parallel spins", "energy_meV_per_magnetic_atom": 0}]}, "ground_state": {"method": "r²SCAN+U", "program": "dft", "energy_above_hull_meV_per_atom": 82}, "notes_on_the_results": {"notes": ["By their coarse meshes of k-points, the list's energies can be several meV off.", "Spins are opposed in all of the Co–Co pairs at 3.82 Å. The spins form alternating (101) layers, 3.1 Å apart.", "This is the lowest state found from eight collinear starts. The list's distances and energies, per Co, are from rougher runs with fewer k-points, on the structure relaxed from parallel spins. With the full k-points, and relaxed only where that promised a gain, this state lies 4.7 meV per Co below parallel spins. Relaxing this order promised next to no gain, so its structure is the one to which the parallel start relaxed. The list leaves out further states, from −0.5 up.", "The electrons with a U may settle in several states, and this is the lowest that a search found in this cell. A run that starts from free atoms' orbitals, with high parallel spins, ends instead in another insulating state. That lies 14 meV per atom above the lowest state that a search of the orbitals finds, with both on a starting guess that a learned potential had relaxed and DFT hadn't."]}}